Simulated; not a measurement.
{"material": "amorphous SiO₂/largely crystalline HfO₂ with an oxide layer of 75% Li and 25% Pb", "family": "dipole layers between amorphous silica and largely crystalline hafnia", "design": {"dopant": "Li", "codopant": "Pb", "share": 25}, "added_cations_1e14_per_cm2": {"Li": 5.44, "Pb": 1.81}, "method": "Learned potentials made this structure. NEP89 quenched the two films, and PET-MAD relaxed them, and then, with every mass set to 25 u, melted the middle of the stack at 5000 K, held it at 3200 K for 4.5 ps, cooled it to 1400 K in 9 ps and then to 100 K, and relaxed it. r²SCAN at 500 eV (PAW, Γ point, dipole correction) then relaxed it for up to 12 steps, towards 0.12 eV/Å. Atoms tagged 0 stayed where the potentials put them, and those tagged 2 moved as one body. The undoped stacks' and crystalline oxides' values were calculated beforehand in the DFT code, with the same PAW files. A threshold shift is the vacuum step of a blank, which is the same stack with a layer of HfO₂, less this stack's.", "check_against_measurements": "This method missed its check: for six elements, differences between mean shifts were 0.32 V off, where 0.25 was allowed and predicting no change gives 0.44. That supports a large change's direction, and not its size. The other quantities are unchecked. No measured shift was compared for Li. No measured shift was compared for Pb.", "limits": "There is no silicon channel, gate metal or fixed charge, and the layer was put at the interface by hand. The potentials have no explicit long-range electrostatics. PET-MAD's energies favour large dipoles more than r²SCAN's do, so it probably exaggerates differences between layers. The slab's free faces can set its gap. The melt's height is fixed by an assumed volume for each oxide, which the added thickness mostly repeats.", "note": "This is one small glass. Its step scatters from glass to glass by 0.6 to 1.2 V, depending on the layer, so only the mean of many is a prediction. A state's shares are as the DFT code divides it among the atoms, and another division would give other shares.", "zero_of_the_shifts": "The blank only adds HfO₂ to HfO₂, which should shift nothing, yet its vacuum step lies 0.26 ± 0.05 V from that of the stack with no layer, for an unknown cause. So the zero of these shifts is unsure by about that much, and those from the blank were mostly more negative than the measured ones.", "threshold_shift_of_all_cells_V": {"mean": -0.996, "standard_error": 0.079, "cells": 126, "mean_from_the_stack_with_no_layer": -0.726}, "r2SCAN": {"vacuum_step_hafnia_less_silica_eV": -0.665, "slab_gap_eV": 3.763, "highest_filled_state_shares": {"Si": 0.02, "O": 0.76, "Hf": 0.03, "Li": 0.01, "Pb": 0.18}, "lowest_empty_state_shares": {"Si": 0.03, "O": 0.4, "Hf": 0.05, "Li": 0.11, "Pb": 0.42}, "threshold_shift_V": -1.736, "largest_force_left_eV_per_angstrom": 0.073, "dopants": {"Li": {"effective_coordination_number": 3.2, "oxygen_bond_angstrom": 1.935, "share_of_its_oxygens_on_Si": 0.53, "share_of_its_oxygens_on_Hf": 0.47}, "Pb": {"effective_coordination_number": 3.13, "oxygen_bond_angstrom": 2.311, "share_of_its_oxygens_on_Si": 0.71, "share_of_its_oxygens_on_Hf": 0.29}}, "Si_O_Si_bridges": 44, "oxygens_on_one_Si": 8, "O_O_bonds": 0}, "structure_from_the_learned_potentials": {"cell_angstrom": [10.5, 10.5, 28.0], "elements": "Si O O O O O Si Si Si O O Si O O O O Si O Si O O Si Si O O O Si O O Si O O Si Si O Si O Si O O Si Si Si O O O O O Si O O O O O O O O O Si O O O Si O Si O Si O O O Si O Hf Hf Hf O O O O O O O O O O O O Hf Hf Hf O O Hf Hf Hf O Hf Hf O Hf Hf O O O O O Hf O O O Hf Hf O Hf O O O Hf O Hf O O O O O O O O Hf O O O O O O Hf Hf Hf O Hf O O O O Li Li Li O O Li O O O Pb Pb Li Li", "tags": "1110001011101001010110000001010001111000110010010101001010110110100101012222112221122111111211222121212111221111211122122111122222122121222111221111111111111", "positions_angstrom": [[9.186, 5.976, 11.244], [8.877, 5.15, 9.902], [4.45, 9.889, 10.026], [1.648, 9.165, 5.662], [3.771, 7.743, 5.284], [7.476, 1.032, 5.925], [2.783, 2.358, 12.024], [8.667, 5.42, 8.338], [6.81, 6.165, 12.921], [2.009, 0.99, 12.337], [6.254, 3.106, 14.266], [5.131, 8.196, 6.071], [0.002, 9.852, 12.71], [7.151, 5.95, 8.218], [3.136, 3.356, 7.227], [3.939, 8.449, 12.377], [9.757, 3.975, 6.316], [8.208, 5.442, 12.463], [4.71, 3.02, 7.199], [5.89, 3.305, 11.428], [1.801, 4.423, 9.431], [0.182, 9.459, 6.278], [2.316, 7.725, 5.98], [6.136, 0.165, 7.947], [9.752, 8.157, 5.941], [8.655, 4.036, 7.504], [6.038, 0.501, 6.388], [1.957, 9.35, 10.876], [9.465, 2.635, 5.511], [1.623, 4.843, 11.032], [4.958, 1.707, 6.261], [1.26, 6.576, 5.561], [10.224, 6.617, 6.126], [3.504, 8.9, 10.895], [3.843, 3.07, 13.138], [5.267, 2.328, 10.283], [6.394, 7.137, 11.669], [5.891, 5.716, 7.229], [1.317, 1.88, 8.529], [0.708, 3.971, 7.033], [5.955, 10.224, 9.484], [5.47, 3.554, 12.983], [0.189, 0.71, 8.688], [9.818, 6.382, 7.697], [9.008, 8.82, 14.922], [0.458, 9.828, 7.854], [9.933, 0.17, 5.562], [6.268, 1.066, 10.345], [9.016, 1.282, 6.278], [1.578, 3.409, 11.801], [6.062, 6.858, 6.055], [0.084, 0.506, 10.29], [9.345, 1.273, 7.899], [4.539, 5.926, 8.121], [3.617, 7.515, 9.977], [2.402, 7.455, 7.591], [8.861, 7.57, 11.086], [9.585, 5.311, 5.388], [0.942, 10.435, 11.592], [2.764, 5.684, 11.826], [4.741, 8.423, 7.642], [6.215, 0.04, 15.116], [7.44, 8.382, 11.275], [5.104, 2.772, 8.744], [8.263, 7.457, 15.274], [5.697, 9.625, 5.565], [1.774, 3.389, 8.098], [0.267, 5.69, 11.468], [5.662, 4.224, 6.63], [3.723, 2.097, 10.74], [3.788, 7.325, 8.397], [6.973, 9.019, 9.856], [4.388, 4.428, 22.276], [7.888, 9.68, 22.294], [6.138, 1.763, 21.179], [7.888, 0.648, 20.902], [9.654, 4.462, 18.763], [7.62, 7.473, 16.828], [6.14, 8.386, 22.663], [4.389, 3.174, 20.691], [7.892, 8.429, 20.709], [9.378, 6.302, 15.324], [4.424, 7.197, 17.127], [6.136, 5.575, 22.709], [6.135, 0.329, 22.715], [2.712, 6.09, 14.992], [9.593, 1.994, 19.084], [2.664, 6.016, 17.022], [4.314, 8.624, 18.557], [6.094, 5.954, 17.473], [6.209, 7.247, 19.053], [4.388, 0.647, 20.894], [9.758, 5.902, 17.288], [0.964, 3.465, 18.546], [4.388, 9.682, 22.291], [0.888, 0.648, 20.895], [0.888, 4.429, 22.281], [7.862, 3.366, 18.553], [4.391, 8.427, 20.708], [6.047, 0.522, 16.956], [7.887, 4.427, 22.28], [5.465, 5.231, 13.032], [2.638, 0.332, 22.712], [8.001, 10.164, 17.15], [0.853, 10.037, 16.947], [2.746, 4.527, 18.568], [2.64, 7.017, 21.188], [9.635, 3.136, 22.655], [8.094, 2.165, 16.907], [2.693, 2.019, 19.045], [4.455, 3.341, 18.524], [0.897, 8.612, 18.591], [9.641, 8.388, 22.665], [7.871, 8.722, 18.581], [4.316, 1.983, 16.948], [9.686, 9.777, 18.915], [7.889, 5.903, 20.896], [9.638, 1.766, 21.183], [4.621, 4.657, 16.81], [9.64, 7.019, 21.189], [2.64, 5.576, 22.709], [2.591, 7.263, 18.978], [6.067, 9.712, 18.624], [9.572, 7.242, 18.9], [6.171, 2.017, 18.92], [2.64, 3.136, 22.647], [0.884, 3.175, 20.697], [9.639, 0.331, 22.716], [2.638, 1.765, 21.178], [7.888, 3.176, 20.694], [0.892, 4.806, 16.953], [9.638, 5.576, 22.709], [0.89, 5.9, 20.895], [0.917, 7.353, 16.979], [0.889, 8.426, 20.708], [9.656, 0.784, 17.516], [0.888, 9.682, 22.29], [6.139, 7.018, 21.188], [6.137, 3.134, 22.648], [2.599, 0.72, 17.475], [6.116, 4.554, 18.908], [7.808, 4.85, 17.01], [4.39, 5.901, 20.891], [2.638, 8.388, 22.661], [4.809, 3.175, 15.585], [3.278, 4.96, 13.645], [7.679, 3.427, 15.519], [0.914, 2.02, 17.134], [7.287, 9.421, 12.466], [5.649, 9.454, 13.687], [4.163, 9.976, 16.984], [7.001, 6.988, 14.302], [2.562, 9.816, 18.912], [1.914, 7.394, 13.354], [8.535, 0.178, 13.788], [0.244, 8.698, 15.698], [4.439, 6.566, 11.534]]}, "structure_after_r2SCAN": {"cell_angstrom": [10.5, 10.5, 28.0], "elements": "Si O O O O O Si Si Si O O Si O O O O Si O Si O O Si Si O O O Si O O Si O O Si Si O Si O Si O O Si Si Si O O O O O Si O O O O O O O O O Si O O O Si O Si O Si O O O Si O Hf Hf Hf O O O O O O O O O O O O Hf Hf Hf O O Hf Hf Hf O Hf Hf O Hf Hf O O O O O Hf O O O Hf Hf O Hf O O O Hf O Hf O O O O O O O O Hf O O O O O O Hf Hf Hf O Hf O O O O Li Li Li O O Li O O O Pb Pb Li Li", "tags": "1110001011101001010110000001010001111000110010010101001010110110100101012222112221122111111211222121212111221111211122122111122222122121222111221111111111111", "positions_angstrom": [[9.22, 5.856, 11.225], [8.935, 5.062, 9.864], [4.584, 9.789, 10.057], [1.648, 9.165, 5.662], [3.771, 7.743, 5.284], [7.476, 1.032, 5.925], [2.825, 2.222, 11.971], [8.667, 5.42, 8.338], [6.783, 6.039, 12.722], [2.027, 0.898, 12.359], [6.337, 2.916, 14.069], [5.131, 8.196, 6.071], [0.047, 9.691, 12.656], [7.151, 5.95, 8.218], [3.136, 3.356, 7.227], [3.995, 8.365, 12.362], [9.757, 3.975, 6.316], [8.179, 5.28, 12.356], [4.71, 3.02, 7.199], [5.912, 3.276, 11.297], [1.81, 4.415, 9.397], [0.182, 9.459, 6.278], [2.316, 7.725, 5.98], [6.136, 0.165, 7.947], [9.752, 8.157, 5.941], [8.655, 4.036, 7.504], [6.038, 0.501, 6.388], [2.047, 9.364, 10.806], [9.465, 2.635, 5.511], [1.647, 4.756, 11.0], [4.958, 1.707, 6.261], [1.26, 6.576, 5.561], [10.224, 6.617, 6.126], [3.565, 8.856, 10.896], [3.907, 2.932, 13.062], [5.305, 2.229, 10.23], [6.404, 6.963, 11.421], [5.891, 5.716, 7.229], [1.317, 1.88, 8.529], [0.708, 3.971, 7.033], [6.051, 10.154, 9.466], [5.517, 3.448, 12.854], [0.189, 0.71, 8.688], [9.818, 6.382, 7.697], [8.968, 8.652, 14.739], [0.458, 9.828, 7.854], [9.933, 0.17, 5.562], [6.359, 1.011, 10.306], [9.016, 1.282, 6.278], [1.654, 3.302, 11.722], [6.062, 6.858, 6.055], [0.112, 0.472, 10.284], [9.345, 1.273, 7.899], [4.539, 5.926, 8.121], [3.618, 7.48, 9.969], [2.402, 7.455, 7.591], [8.9, 7.447, 11.048], [9.585, 5.311, 5.388], [0.965, 10.345, 11.576], [2.808, 5.602, 11.725], [4.741, 8.423, 7.642], [6.242, -0.151, 14.787], [7.462, 8.24, 11.128], [5.104, 2.772, 8.744], [8.249, 7.263, 15.009], [5.697, 9.625, 5.565], [1.774, 3.389, 8.098], [0.287, 5.555, 11.49], [5.662, 4.224, 6.63], [3.782, 1.913, 10.709], [3.788, 7.325, 8.397], [7.097, 8.938, 9.703], [4.391, 3.938, 21.862], [7.891, 9.19, 21.88], [6.141, 1.273, 20.765], [7.891, 0.158, 20.488], [9.665, 4.05, 18.363], [7.583, 7.16, 16.523], [6.143, 7.896, 22.25], [4.392, 2.685, 20.277], [7.895, 7.94, 20.295], [9.34, 6.084, 14.959], [4.447, 6.788, 16.733], [6.139, 5.085, 22.295], [6.138, -0.161, 22.301], [2.724, 5.804, 14.716], [9.622, 1.552, 18.682], [2.682, 5.586, 16.722], [4.297, 8.178, 18.171], [6.091, 5.537, 17.091], [6.199, 6.792, 18.669], [4.391, 0.157, 20.48], [9.786, 5.516, 16.889], [0.956, 3.022, 18.148], [4.39, 9.192, 21.877], [0.891, 0.159, 20.481], [0.891, 3.939, 21.868], [7.912, 2.963, 18.13], [4.393, 7.937, 20.294], [5.936, 0.126, 16.686], [7.89, 3.937, 21.866], [5.45, 5.113, 12.922], [2.641, -0.158, 22.298], [7.898, 9.896, 16.905], [0.867, 9.625, 16.547], [2.734, 4.074, 18.236], [2.643, 6.528, 20.774], [9.638, 2.646, 22.241], [8.32, 1.882, 16.462], [2.688, 1.557, 18.644], [4.438, 2.915, 18.13], [0.878, 8.187, 18.187], [9.644, 7.898, 22.251], [7.845, 8.351, 18.234], [4.266, 1.568, 16.554], [9.693, 9.342, 18.491], [7.892, 5.413, 20.482], [9.64, 1.276, 20.769], [4.564, 4.255, 16.452], [9.642, 6.529, 20.776], [2.643, 5.086, 22.295], [2.591, 6.796, 18.565], [6.004, 9.276, 18.316], [9.584, 6.804, 18.509], [6.195, 1.557, 18.417], [2.642, 2.646, 22.233], [0.886, 2.686, 20.284], [9.642, -0.159, 22.302], [2.641, 1.275, 20.764], [7.89, 2.686, 20.28], [0.909, 4.394, 16.572], [9.641, 5.086, 22.296], [0.893, 5.41, 20.481], [0.905, 6.952, 16.58], [0.891, 7.936, 20.294], [9.668, 0.377, 17.095], [0.891, 9.193, 21.876], [6.142, 6.528, 20.774], [6.14, 2.644, 22.234], [2.575, 0.28, 17.072], [6.125, 4.094, 18.488], [7.836, 4.511, 16.614], [4.392, 5.411, 20.477], [2.641, 7.898, 22.248], [4.734, 2.763, 15.212], [3.334, 4.785, 13.408], [7.827, 3.164, 15.168], [0.934, 1.61, 16.721], [7.211, 9.266, 12.3], [5.575, 9.165, 13.478], [4.158, 9.535, 16.575], [6.946, 6.927, 14.048], [2.559, 9.363, 18.506], [1.961, 7.248, 13.285], [8.333, 0.061, 13.708], [0.239, 8.392, 15.279], [4.448, 6.451, 11.391]]}, "run_times": ["melt and quench of 2 cells with the learned potential PET-MAD, 64 runs (157 atoms): 3,296 to 5,521 s each on 4 vCPUs (AMD EPYC, Intel Xeon).", "r²SCAN relaxation, 126 runs (157 atoms): 100 to 691 s each on 16 vCPUs (AMD EPYC, Intel Xeon).", "HSE06 single point, 4 runs (157 atoms): 333 to 671 s each on 16 vCPUs (AMD EPYC, Intel Xeon)."]}